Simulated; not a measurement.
{"formula": "Fr3EuF6", "space_group": "R-3m", "property": "orbital make-up of the electronic states", "method": {"name": "r²SCAN, with Löwdin's projections of the states", "program": "our DFT code", "known_error": "In our tests on 61 crystals, our DFT code and VASP agreed within 0.05 eV on a centre and 1 point on a share nine times in ten, but another choice of orbitals often changes a share by 10 to 60% of itself, and typically moves a centre by 0.1 eV, or by 0.3 for an early metal's d and 0.7 for a metal's p."}, "notes": ["Our DFT code projects the states on free atoms' orbitals, made orthogonal by Löwdin's method, and our own script averages over energy, so counts and shares are approximate.", "A shell's centre is the mean energy of the middle 80% of its filled states, over all its element's atoms, and its marks are the means around their 10% and 90% points. Its count includes its share of the bonds, so a formally empty shell has one too.", "What a shell has below the lowest energy that is counted, as in the 2s bands of N, O and F, is left out, so its count can be short.", "Energies are from the valence-band top, and states are counted down to −12 eV. A shell may have gaps between its marks, so its centre is a mean and needn't be a level. Weight in a distant band can pull a mark far out, and the centre too.", "The shares of the highest filled and the lowest empty state are means over any states that are degenerate with them. Those within 0.3 eV can differ, since a flatter band nearby can outweigh that state.", "The rest of the states lies in shells that aren't named, such as most elements' outer s, or in no orbital, as between the atoms. Most metals' empty p shells aren't projected on, so their neighbours' counts and shares take in part of that weight.", "The d shell of Eu is wide enough to take in part of the neighbours' states, so its weight in the filled states can be too high.", "These states are calculated without spin–orbit coupling, which would split Eu 4f.", "The remaining notes are on the crystal's structure and ground state.", "Nearly all the compounds of Fr from which the hull is built are copies of like elements' compounds, so a missing competing phase is likelier than usual.", "r²SCAN puts Eu's filled 4f levels too high, which narrows the gap of a compound of divalent Eu or closes it, and its volume can be 5% too small. It also binds trivalent Eu too weakly, by about 0.6 eV for each Eu atom beyond its usual error, in our test against measurement.", "Beside the open 4f shell of trivalent Ce, Eu or Yb, the gap in r²SCAN usually opens at the 4f levels, and was 4 to 8 times too narrow in our tests on five oxides.", "With spin–orbit coupling a gap in r²SCAN is usually too narrow, so it needn't be nearer the real one than the gap without.", "r²SCAN can choose the wrong magnetic order, or give one to a crystal that really has none."], "caution": "The crystal's structure or ground state is in some doubt; see the notes after the results.", "structure": {"cell": {"a": 6.838, "c": 20.18}, "sites": [["Fr", "3a", 0, 0, 0], ["Fr", "6c", 0, 0, 0.2207], ["Eu", "3b", 0, 0, 0.5], ["F", "18h", 0.1588, 0.8412, 0.5594]], "relaxed_in": "r²SCAN", "starting_structure": "a guess, made by putting other elements into another crystal's structure, with its cell estimated from like compounds, by learned potentials and a fit to DFT's volumes"}, "values": {"filled_shells": {"Eu 5d": {"electrons_per_atom": 1.0, "centre_eV": -3.21, "lower_mark_eV": -5.6, "upper_mark_eV": -2.7}, "Eu 4f": {"electrons_per_atom": 6.1, "centre_eV": -0.61, "lower_mark_eV": -2.0, "upper_mark_eV": 0.0}, "F 2p": {"electrons_per_atom": 5.7, "centre_eV": -2.51, "lower_mark_eV": -3.4, "upper_mark_eV": -2.0}}, "shares_within_0.3_eV_of_the_valence_band_top_percent": {"Eu 4f": 89, "F 2p": 9, "the rest": 1}, "shares_within_0.3_eV_of_the_conduction_band_bottom_percent": {"Eu 4f": 90, "F 2p": 8, "the rest": 1}, "shares_of_the_highest_filled_state_percent": {"Eu 4f": 85, "F 2p": 12, "the rest": 2}, "shares_of_the_lowest_empty_state_percent": {"Eu 4f": 91, "F 2p": 7, "the rest": 1}, "other_spins_edge_below_the_valence_band_top_eV": 1.69, "other_spins_edge_above_the_conduction_band_bottom_eV": 3.27, "top_and_bottom_have_opposite_spins": false}, "ground_state": {"method": "r²SCAN", "program": "our DFT code", "energy_above_hull_meV_per_atom": 0, "magnetic_order": "ferromagnetic", "kind_of_order_is_decided_in_this_method": false}, "notes_on_the_results": {"notes": ["The remaining notes are on the crystal's structure and ground state.", "The crystal's relaxation began in space group Fm-3m with 10 atoms in the primitive cell, and didn't keep that symmetry.", "Its Eu has a moment of about 6 μB, which marks it as trivalent, or nearly so. The real trivalent ion has no moment in its ground state, since its orbital moment, which is left out here, cancels its spin. r²SCAN also puts its one empty majority-spin 4f level at or just above the Fermi level, which closes any real gap or makes it far too narrow.", "The magnetic order is undecided, since the lowest states are too close to rank with confidence."]}, "run_times": {"this_property": ["Our DFT code, r²SCAN single point with density of states (10 atoms, 6×6×6 k-mesh, 11×11×11 k-mesh for the density of states, spin-polarised): 66 s on 16 vCPUs (Intel Xeon)."]}}